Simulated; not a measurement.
{"formula": "CoAsO2Cl", "space_group": "P2_1/m", "property": "magnetic ordering temperature, exchange couplings and magnons", "method": {"name": "r²SCAN+U (U = 2.3 eV on Co) fit to collinear orders' energies, with a classical Monte Carlo", "program": "The DFT code and UppASD 6.0.2", "known_error": "On oxides and fluorides with a U it was mostly too low, and came within a quarter of the measured ordering temperature for 7 of 9 in our first test but only 1 of 11 in a second, where it gave 0.1 to 2 times the measured one, and it was far too high for a ferromagnetic iodide."}, "notes": ["These values belong to the calculated collinear order, which may well not be the real one, and another order would have others.", "The couplings are from the energies of collinear orders, with the relaxed crystal held. 17 runs were made, in cells of up to 20 atoms. The k-meshes have 30 to 60 points.", "The Curie–Weiss temperature is much rougher than an ordering temperature, and can have the wrong sign where couplings compete.", "A coupling's neighbours are the number of such pairs that an atom of its first site has, on average.", "With the same couplings, quantum spins S would have mean-field and Curie–Weiss temperatures (S + 1)/S times as large as these classical ones.", "With a U the couplings and magnons may still be too strong. Classical spins order too low, which can hide that in the temperature.", "The remaining notes are on the crystal's structure and ground state.", "In our tests on oxides, the gap in r²SCAN with a U missed measured ones by 0.5 eV on average, and was about as often too wide as too narrow.", "r²SCAN+U can choose the wrong magnetic order, or give one to a crystal that really has none."], "caution": "Some of these results are doubtful; see the notes after them.", "structure": {"cell": {"a": 5.82, "b": 3.748, "c": 6.997, "beta": 104.55}, "sites": [["Co", "2e", 0.1914, 0.25, 0.44], ["As", "2e", 0.1567, 0.25, 0.9035], ["O", "2e", 0.9628, 0.25, 0.0853], ["O", "2e", 0.9785, 0.25, 0.65], ["Cl", "2e", 0.5422, 0.25, 0.3213]], "relaxed_in": "r²SCAN+U (U = 2.3 eV on Co)", "starting_structure": "a calculated one from the Open Quantum Materials Database"}, "values": {"neel_temperature_K": null, "mean_field_temperature_K": null, "curie_weiss_temperature_K": -18, "model_keeps_the_order": null, "magnon_bandwidth_meV": null, "mean_spins_with_what_they_induce_μB": {"Co": 3.0}, "chief_couplings": [{"pair": "Co–Co", "distance_Å": 3.18, "neighbours": 2, "spins": "half opposed", "J_meV": 1.67}, {"pair": "Co–Co", "distance_Å": 3.75, "neighbours": 2, "spins": "opposed", "J_meV": -3.11}, {"pair": "Co–Co", "distance_Å": 3.95, "neighbours": 2, "spins": "half opposed", "J_meV": -0.52}, {"pair": "Co–Co", "distance_Å": 6.92, "neighbours": 4, "spins": "opposed", "J_meV": -0.16}]}, "ground_state": {"method": "r²SCAN+U", "program": "dft", "energy_above_hull_meV_per_atom": 88, "magnetic_order": "antiferromagnetic"}, "notes_on_the_results": {"notes": ["They are fitted to E = −Σ J e·e over pairs of unit vectors, so a positive J favours parallel spins. There are 7 couplings, out to 7.0 Å, which take in those of longer bonds. Of the couplings, 3 are too small to tell from none, and taken as none. The fit has no separate term for 2 bonds within that reach, the shortest at 6.18 Å, so their couplings are either missing or taken in by others. The fit misses the energies by 0.09 meV per spin, where those energies span 8.5 meV per spin. So large a misfit could hide weak couplings that matter, so the results are rough.", "All of one atom's couplings add up to: Co +6.85 meV. In such a sum each counts as positive where it favours this order. In the model, parallel spins lie 5.7 meV per spin above this order, with the structure held.", "Cooled in UppASD, the model ends in a spiral or canted state, 0.05 meV per spin below this order. That gain is 1.4% of the cooled state's energy. In that state the Co–Co pairs at 3.18 Å that are opposed in this order have a mean cosine of +0.09, and the Co–Co pairs at 3.18 Å that are parallel in this order have a mean cosine of +0.09. The gain is under twice what the fit misses its own energies by, so it doesn't show which state is really lower.", "In a classical Monte Carlo (UppASD) the cooled state orders at 6.6 K, against 27 K in mean field. Since that state isn't the collinear order that was calculated, neither of its temperatures is given as a value. In one direction its order has next to no stiffness, since its layers or chains are hardly coupled or since couplings cancel, and a lone layer or chain of such spins never quite orders. So the Monte Carlo's figure is only an estimate: the temperature at which the order spreads across the finite sample that was simulated, or across one of its layers. Whether and where the real crystal orders would depend on its anisotropy and on quantum fluctuations, which are left out."]}, "run_times": {"this_property": ["r²SCAN+U single point, 3 runs (20 atoms, spin-polarised): from 10 s (32 k-points) to 16 s (36 k-points) on 16 vCPUs (Intel Xeon), summing to 38 s.", "r²SCAN+U single point, 14 runs (spin-polarised): from 17 s (10 atoms, 60 k-points) to 43 s (20 atoms, 36 k-points) on 4 vCPUs (Intel Xeon), summing to 6.0 min.", "UppASD, classical Heisenberg Monte Carlo temperature scan with the model's ground state (4 spins and 20 couplings per cell, supercells of some thousands of spins): 3.0 min on 16 vCPUs (AMD EPYC).", "Together these used 81 vCPU-minutes."]}}